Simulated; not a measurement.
{"title": "Diffusion of H through Ti₂AlN, as an interstitial", "series": ["H in conducting nitrides, between the sites", "Light impurities in Ti₂AlN, between the sites"], "method": "Plane-wave PAW DFT in VASP 6.6.1, in a neutral periodic cell of the ideal crystal, of fixed size, with no spin–orbit coupling. The supercells have no spin, though PBEsol tested the guest's main structures for a moment. The learned potentials PET-OMat-S 1.0 and PET-MAD-S 1.6 proposed structures and shaped the optimiser's steps, and give none of the values. r²SCAN relaxed them with quicker settings: a coarse 2×2×2 k-mesh, a smearing of 0.2 eV, a cutoff of 400 eV, and softer PAW datasets, some with fewer semicore shells. Those also gave the guest's force constants, by central differences with the host held still. Its final energies are single points at 500 eV, with the recommended or harder datasets, on a 5×5×4 mesh in the coarse mesh's density (Harris's energy), extrapolated from a smearing of 0.1 eV to none. For those each structure was given any symmetry that it had within 0.1 Å, and stretched to those datasets' lattice, which was relaxed at 800 eV. r²SCAN+rVV10, PBEsol and RPBE gave single points at those structures on the coarse mesh, stretched to each one's own lattice (for r²SCAN+rVV10 only to first order, by the pressure), and take r²SCAN's correction for the mesh and its force constants. Each relaxed its own gases and elements.", "search": "Between them the potentials found 18 forms and tried 94 paths. r²SCAN's runs on those that could matter numbered 9 for single points, 3 for relaxations and 2 for searches for saddles. Each new saddle that converged was followed down to its ends. Twenty random cases were searched again, harder and from another seed but with the same potentials. They gave no path that was over 0.02 eV (1%) lower. The guest may push out a host atom that stays near, but the crystal has no other defect. In a real film, grain boundaries are often much faster than the lattice.", "definitions": "A migration barrier is the highest saddle of the lowest path found on which the guest can travel without end in those directions, over its lowest form. Directions are on the conventional cell's three axes. The diffusivity is a lone interstitial's, from harmonic transition-state theory for each hop found, summed over the crystal's network of them. It counts only the guest's own vibrations, and leaves out the host's, tunnelling, recrossing, expansion, melting and changes of phase. The theory fails where a barrier is under a few kT, and an error of 0.1 eV is 0.75 decades at 400 °C. The activation energy and D₀ are those of the tangent to ln D against 1/kT. The permeability is the interstitials' steady flux times a film's thickness, with 1 bar of each named gas on one side and no guest on the other. It assumes a dilute solution, surfaces in equilibrium with the gases, and that no compound of the guest forms, so under a reactive gas it's only a coefficient, to be scaled down to the guest's real activity. A relaxation volume is the defect's swelling of the crystal at a fixed shape: the rise in the cell's pressure times its volume, over the bulk modulus for an even scaling of the perfect crystal. A free crystal's can differ much where the crystal is anisotropic or its atoms shift under pressure, and a small one even in sign. The strain energy is roughly what the even swelling would release, and hasn't been taken off.", "known_errors": "The main method was set against measurements of hydrogen in compounds: 1 of its activation energies was off by 22% (0.10 eV too high). That had too few cases for a verdict. Any other quantity here is unchecked. In tests, a still finer mesh moved barriers by up to 0.04 eV (3%) in eight cases, harder datasets at 600 eV by up to 0.01 eV (1%) in six, and a self-consistent density by as much in five. The fine mesh's own correction can be 0.2 eV (about 10%), so the path that the coarse one chose may not be quite the lowest. The cell's size wasn't tested. Relaxation volumes come from the coarse mesh, and were up to 12% off for five interstitials, and probably about 20% for copper's vacancy, though one doubtful test gave 50%. A hop that seemed to lie well under the highest had only one single point, which can miss its top.", "host": {"name": "Ti₂AlN", "structure": "layered MAX phase", "space_group": "P6_3/mmc (194)", "r²SCAN lattice constants, Å": [2.98, 2.98, 13.623], "r²SCAN bulk modulus, under a uniform stretch with no relaxation, GPa": 186, "supercell": "128 sites, about 12 Å or more from their images", "formation energy, eV per atom": {"r²SCAN": -1.29, "r²SCAN+rVV10": -1.32, "PBEsol": -1.29, "RPBE": -1.06}, "r²SCAN mean Bader charges, e": {"Ti": 1.35, "Al": -0.84, "N": -1.85}}, "traps": "In r²SCAN, the Al vacancy binds this guest by 1.21 eV. In r²SCAN, the N vacancy binds this guest by 0.94 eV. In r²SCAN, the Ti vacancy binds this guest by 0.39 eV. Such traps lower the effective diffusivity, but not the steady permeation by interstitials.", "values": {"migration barrier within the (0 0 1) plane, eV": {"static": {"r²SCAN": 0.41, "r²SCAN+rVV10": 0.41, "PBEsol": 0.39, "RPBE": 0.36}, "with zero-point energies": {"r²SCAN": 0.42, "r²SCAN+rVV10": 0.43, "PBEsol": 0.43, "RPBE": 0.37}}, "migration barrier in all three dimensions, eV": {"static": {"r²SCAN": 2.99, "r²SCAN+rVV10": 3.01, "PBEsol": 2.91, "RPBE": 2.78}, "with zero-point energies": {"r²SCAN": 3.07, "r²SCAN+rVV10": 3.09, "PBEsol": 3.01, "RPBE": 2.86}}, "agreement": "r²SCAN, r²SCAN+rVV10, PBEsol and RPBE put the lowest static barrier from 0.36 to 0.41 eV, a spread of 12% of r²SCAN's value.", "diffusivity in the fastest direction": {"direction, in r²SCAN at 400 °C": "within the (0 0 1) plane", "log₁₀ D, with D in m²/s": {"100 °C": {"r²SCAN": -12.2, "r²SCAN+rVV10": -12.4, "PBEsol": -12.4, "RPBE": -11.6}, "400 °C": {"r²SCAN": -9.6, "r²SCAN+rVV10": -9.7, "PBEsol": -9.7, "RPBE": -9.3}, "800 °C": {"r²SCAN": -8.4, "r²SCAN+rVV10": -8.5, "PBEsol": -8.4, "RPBE": -8.2}}, "activation energy at 400 °C, eV": {"r²SCAN": 0.43, "r²SCAN+rVV10": 0.44, "PBEsol": 0.44, "RPBE": 0.38}, "log₁₀ D₀ at 400 °C, with D₀ in m²/s": {"r²SCAN": -6.4, "r²SCAN+rVV10": -6.4, "PBEsol": -6.4, "RPBE": -6.4}}, "diffusivity in the slowest direction": {"direction, in r²SCAN at 400 °C": "along [0 0 1]", "log₁₀ D, with D in m²/s": {"100 °C": {"r²SCAN": -46.5, "r²SCAN+rVV10": -46.9, "PBEsol": -45.7, "RPBE": -43.7}, "400 °C": {"r²SCAN": -28.0, "r²SCAN+rVV10": -28.2, "PBEsol": -27.5, "RPBE": -26.4}, "800 °C": {"r²SCAN": -19.5, "r²SCAN+rVV10": -19.6, "PBEsol": -19.2, "RPBE": -18.5}}, "activation energy at 400 °C, eV": {"r²SCAN": 3.06, "r²SCAN+rVV10": 3.09, "PBEsol": 3.01, "RPBE": 2.85}, "log₁₀ D₀ at 400 °C, with D₀ in m²/s": {"r²SCAN": -5.1, "r²SCAN+rVV10": -5.1, "PBEsol": -5.0, "RPBE": -5.1}}, "r²SCAN's diffusivity of deuterium over that of H": {"100 °C": 1.07, "400 °C": 0.84, "800 °C": 0.77}, "log₁₀ of the permeability in the fastest direction, in atoms m⁻¹ s⁻¹": {"under H₂": {"100 °C": {"r²SCAN": 12.5, "r²SCAN+rVV10": 12.9, "PBEsol": 14.1, "RPBE": 10.3}, "400 °C": {"r²SCAN": 15.4, "r²SCAN+rVV10": 15.6, "PBEsol": 16.3, "RPBE": 14.2}, "800 °C": {"r²SCAN": 16.7, "r²SCAN+rVV10": 16.9, "PBEsol": 17.3, "RPBE": 16.0}}}}, "the lowest form, in r²SCAN": {"note": "This is the lowest form only without vibrations. With zero-point energies one whose nearest atoms are 3 Ti, 3 Al and 1 N lies 0.05 eV under it, and the values with vibrations count that one.", "form": "The guest lies 1.55 Å from the nearest site, which is one of Al.", "guest's nearest atoms' distances, Å": {"Al": [1.7], "Ti": [1.87, 1.87, 1.87]}, "guest's Bader charge, e": -0.95, "guest's Bader volume, Å³": 6.4, "quanta of the guest's vibrations, meV": [163, 163, 187], "relaxation volume, Å³": 1.4, "strain energy of the fixed cell, eV": 0.0, "atoms around the guest (x y z from it, Å)": "Al 0.00 0.00 -1.70; Ti 0.00 1.74 0.69; Ti -1.50 -0.87 0.69; Ti 1.50 -0.87 0.69; N 0.00 -1.72 1.87; N 1.49 0.86 1.87; N -1.49 0.86 1.87; Ti 0.00 0.00 3.04; Al -1.49 -2.59 -1.56; Al 1.49 2.58 -1.56; Al -1.49 2.58 -1.56; Al -2.98 0.00 -1.56; Al 1.49 -2.59 -1.56; Al 2.98 0.00 -1.56"}, "the highest saddle for travel within the (0 0 1) plane, in r²SCAN": {"on a hop in which": "the guest moves 1.77 Å", "form": "The guest lies 1.48 Å from the nearest site, which is one of Al.", "guest's nearest atoms' distances, Å": {"Al": [1.67], "Ti": [1.79, 1.79]}, "guest's Bader charge, e": -0.96, "guest's Bader volume, Å³": 6.8, "quanta of the guest's vibrations across the path, meV": [203, 215], "relaxation volume, Å³": 1.6, "strain energy of the fixed cell, eV": 0.0, "atoms around the guest (x y z from it, Å)": "Al -0.74 -0.43 -1.43; Ti -0.63 1.38 0.95; Ti 0.88 -1.23 0.95; N 0.87 0.50 2.15; Ti -2.13 -1.23 0.95; Al 0.87 2.25 -1.30; Al 2.38 -0.38 -1.30; Ti 2.36 1.36 0.95; N -0.63 -2.08 2.12; N -2.12 0.49 2.12; Al -2.12 2.22 -1.29; Al 0.86 -2.95 -1.29; Ti -0.63 -0.37 3.29"}, "the highest saddle for travel in all three dimensions, in r²SCAN": {"on a hop in which": "the guest moves 4.08 Å", "form": "The guest lies 0.97 Å from the nearest site, which is one of N.", "guest's nearest atoms' distances, Å": {"N": [1.07]}, "guest's Bader charge, e": 0.16, "guest's Bader volume, Å³": 1.9, "quanta of the guest's vibrations across the path, meV": [247, 308], "relaxation volume, Å³": 2.8, "strain energy of the fixed cell, eV": 0.0, "atoms around the guest (x y z from it, Å)": "N -0.53 -0.92 0.00; Ti 1.13 0.03 -1.31; Ti -0.54 0.99 1.31; N 1.00 1.73 0.00; Ti -2.00 0.02 -1.19; Ti 1.02 -1.72 1.19; N -1.98 1.74 0.01; N 2.50 -0.85 -0.01; Ti -0.48 2.58 -1.16; Ti 2.48 0.87 1.16; Ti -0.48 -2.58 -1.20; Ti -2.00 -1.70 1.20"}, "path": {"about": "These hops can be repeated without end, with any steps between forms that differ by under 0.35 Å, which are taken to have no barrier and aren't listed. Energies here are r²SCAN's with the quicker settings, which can be 0.1 eV or more off, over form A, which is the lowest. A form with no energy wasn't fully relaxed in DFT, and its shape may be a learned potential's.", "forms": {"A": {"energy, eV": 0.0, "form": "The guest lies 1.55 Å from the nearest site, which is one of Al.", "guest's nearest atoms' distances, Å": {"Al": [1.7], "Ti": [1.87, 1.87, 1.87]}}, "B": {"energy, eV": 0.03, "form": "The guest lies 2.03 Å from the nearest site, which is one of Ti.", "guest's nearest atoms' distances, Å": {"Ti": [2.0, 2.0, 2.0], "Al": [2.15, 2.15, 2.15], "N": [2.33]}}}, "hops": [{"from": "A", "to": "B", "in which": "the guest moves 1.77 Å", "top, eV": 0.42}, {"from": "B", "to": "A", "in which": "the guest moves 1.77 Å", "top, eV": 0.42}]}, "run_times": ["a perfect crystal, relaxed in r²SCAN in VASP, 4 runs (1 to 8 atoms): 50 to 645 s each on 32 vCPUs (AMD EPYC).", "a perfect crystal, relaxed in PBEsol in VASP, 3 runs (1 to 8 atoms): 27 to 368 s each on 32 vCPUs (AMD EPYC, Intel Xeon).", "a perfect crystal, relaxed in RPBE in VASP, 3 runs (1 to 8 atoms): 27 to 439 s each on 32 vCPUs (AMD EPYC).", "a perfect crystal, relaxed in r²SCAN+rVV10 in VASP, 3 runs (1 to 8 atoms): 52 to 522 s each on 32 vCPUs (AMD EPYC).", "a reference gas, relaxed in r²SCAN in VASP, with its vibrations, 2 runs (2 atoms): 197 to 351 s each on 16 vCPUs (AMD EPYC).", "a reference gas, relaxed in PBEsol in VASP, with its vibrations, 2 runs (2 atoms): 131 to 195 s each on 16 vCPUs (AMD EPYC).", "a reference gas, relaxed in RPBE in VASP, with its vibrations, 2 runs (2 atoms): 90 to 185 s each on 16 vCPUs (AMD EPYC).", "a reference gas, relaxed in r²SCAN+rVV10 in VASP, with its vibrations, 2 runs (2 atoms): 550 to 1,448 s each on 16 vCPUs (AMD EPYC).", "single points in r²SCAN and r²SCAN+rVV10 in VASP, with Bader charges by critic2, and r²SCAN's levels on the fine mesh, 6 runs (128 to 129 atoms): 1,913 to 7,741 s each on 32 vCPUs (AMD EPYC, Intel Xeon).", "a PBEsol single point in VASP, on the coarse mesh, 6 runs (128 to 129 atoms): 819 to 1,340 s each on 16 vCPUs (AMD EPYC, Intel Xeon).", "a RPBE single point in VASP, on the coarse mesh, 6 runs (128 to 129 atoms): 962 to 1,540 s each on 16 vCPUs (AMD EPYC, Intel Xeon).", "a search for forms and paths with the learned potential PET-OMat-S 1.0, which only proposes structures (129 atoms): 901 s on 8 vCPUs (Intel Xeon).", "a search for forms and paths with the learned potential PET-MAD-S 1.6, which only proposes structures (129 atoms): 637 s on 8 vCPUs (Intel Xeon).", "the choice of the next runs, with any further paths from the learned potential PET-OMat-S 1.0, 3 runs: 2 s each on 4 vCPUs (AMD EPYC, Intel Xeon).", "a r²SCAN single point in VASP, to screen a proposed structure, 9 runs (129 atoms): 738 to 1,198 s each on 16 vCPUs (AMD EPYC).", "a r²SCAN relaxation in VASP, with the guest's force constants, 3 runs (129 atoms): 3,001 to 3,195 s each on 32 vCPUs (AMD EPYC).", "a r²SCAN search for a saddle in VASP, with the guest's force constants and a descent to its ends, 2 runs (129 atoms): 5,629 to 6,160 s each on 32 vCPUs (AMD EPYC, Intel Xeon).", "PBEsol single points in VASP, with and without spin, 2 runs (129 atoms): 2,800 to 2,834 s each on 16 vCPUs (AMD EPYC)."]}